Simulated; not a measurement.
{"formula": "Ca2Rh2Zn3Ga", "space_group": "Cm", "property": "electric field gradients and quadrupole couplings", "method": {"name": "r²SCAN", "program": "dft", "known_error": "In our tests on 74 crystals, 83 quadrupole couplings of various elements lay typically 10% from the measured ones, and within 25% four times in five, though small ones can be far off."}, "notes": ["The gradients are for atoms at rest. Vzz is the tensor's principal value of largest size. A coupling is the size of eQVzz/h, for the isotope's tabulated quadrupole moment Q (Stone, IAEA, INDC(NDS)-0833, 2021). A site's number counts its element's sites in the structure's order."], "caution": "Some of these results are doubtful; see the notes after them.", "structure": {"cell": {"a": 10.529, "b": 4.164, "c": 6.83, "beta": 92.5}, "sites": [["Ca", "2a", 0, 0, 0], ["Ca", "2a", 0.1267, 0, 0.4978], ["Rh", "2a", 0.2827, 0, 0.9591], ["Rh", "2a", 0.8417, 0, 0.54], ["Zn", "2a", 0.3855, 0, 0.3108], ["Zn", "2a", 0.4407, 0, 0.6847], ["Zn", "2a", 0.7408, 0, 0.1939], ["Ga", "2a", 0.6933, 0, 0.8144]], "relaxed_in": "r²SCAN", "starting_structure": "a calculated one from the Open Quantum Materials Database"}, "values": {"sites": {"Ca1": {"Vzz_1e21_V_per_m2": 2.55, "asymmetry": 0.97, "isotope": "43Ca", "quadrupole_coupling_size_MHz": 2.52, "highest_NQR_line_MHz": 0.485}, "Ca2": {"Vzz_1e21_V_per_m2": 2.7, "asymmetry": 0.81, "isotope": "43Ca", "quadrupole_coupling_size_MHz": 2.66, "highest_NQR_line_MHz": 0.531}, "Rh1": {"Vzz_1e21_V_per_m2": -3.63, "asymmetry": 0.27}, "Rh2": {"Vzz_1e21_V_per_m2": -3.85, "asymmetry": 0.91}, "Zn1": {"Vzz_1e21_V_per_m2": 6.42, "asymmetry": 0.43, "isotope": "67Zn", "quadrupole_coupling_size_MHz": 18.9, "highest_NQR_line_MHz": 5.49}, "Zn2": {"Vzz_1e21_V_per_m2": 1.4, "asymmetry": 0.08, "isotope": "67Zn", "quadrupole_coupling_size_MHz": 4.14, "highest_NQR_line_MHz": 1.24}, "Zn3": {"Vzz_1e21_V_per_m2": 6.86, "asymmetry": 0.52, "isotope": "67Zn", "quadrupole_coupling_size_MHz": 20.2, "highest_NQR_line_MHz": 5.79}, "Ga": {"Vzz_1e21_V_per_m2": -2.63, "asymmetry": 0.65, "Vzz_axis": "along b", "isotope": "69Ga", "quadrupole_coupling_size_MHz": 10.9, "highest_NQR_line_MHz": 5.82}}}, "ground_state": {"method": "r²SCAN", "program": "dft", "energy_above_hull_meV_per_atom": 47, "magnetic_order": "none"}, "notes_on_the_results": {"notes": ["By Löwdin's projections, Ga's p orbital along the axis of Vzz holds 0.82 electrons, and the two across it 0.91 each on average. These counts move charge from anions to cations, so they compare only between sites with like neighbours, and to about 0.03 electron. In our tests an imbalance of under 0.2 electron followed the gradient poorly.", "At Ca1, Ca2, Rh1, Rh2, Zn1, Zn2 and Zn3, a coarser mesh of k-points may change the gradient by up to a quarter, or by 0.04 × 10²¹ V/m² where it is small.", "Where the asymmetry is near 1, Vzz's sign and axis say little."]}, "run_times": {"this_property": ["r²SCAN single point with electric field gradients, 2 runs (8 atoms): 33 s (1,296 k-points) and 71 s (2,916 k-points) on 16 vCPUs (AMD EPYC).", "r²SCAN single point (8 atoms, 600 k-points): 19 s on 16 vCPUs (AMD EPYC).", "Together these used 33 vCPU-minutes."]}}